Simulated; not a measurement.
{"formula": "Bi2S3", "space_group": "Pnma", "property": "the formation energy and the cohesive energy", "method": {"name": "the RPA on formation and cohesion, starting from the crystal as relaxed in r²SCAN+rVV10", "program": "VASP 6.6.1", "as_run": ["VASP calculated the energy by the RPA, with exact exchange, on r²SCAN's orbitals, for the structure that r²SCAN+rVV10 relaxed, and moved no atom."], "by_quantity": ["formation energy, cohesive energy: RPA"], "in_general": "Exact exchange plus correlation in the random-phase approximation (RPA), on r²SCAN's orbitals, for the relaxed crystal, its elements and most free atoms, without vibrations. It takes metals and magnets. In our tests it missed 41 measured formation enthalpies by 0.05 eV per atom on average, and r²SCAN by 0.07. Twelve light insulators' cohesive energies were 0.1 to 0.4 eV per atom below the measurements in Goldzak et al. (2022). VASP gives the exchange and correlation energies. In a second check, our DFT code repeats them for the crystal and most elements, but no free atom. Our own scripts combine and extrapolate runs with several cutoffs, k-meshes, boxes and frozen cores.", "caveats": ["The error is judged from the changes with the k-mesh and from tests against a second program. The cohesive energy's error also has an allowance for the free atoms, which is largest, and partly a guess, for an open d shell. Both errors leave out the RPA's own error.", "The RPA's orbitals, r²SCAN's and not PBEsol's, were chosen here partly because they matched measured energies and volumes slightly better, in tests that may have included this crystal."]}, "notes": ["VASP calculated the energy by the RPA, with exact exchange, on r²SCAN's orbitals, for the structure that r²SCAN+rVV10 relaxed, and moved no atom.", "The error is judged from the changes with the k-mesh and from tests against a second program. The cohesive energy's error also has an allowance for the free atoms, which is largest, and partly a guess, for an open d shell. Both errors leave out the RPA's own error. Between two forms of one formula the elements cancel, which usually leaves an error of 0.01 to 0.025 eV per atom. The calculations went as far as 16 k-points for Bi₂S₃."], "values": {"formation_energy_by_the_RPA_in_eV_per_atom": -0.43, "cohesive_energy_by_the_RPA_in_eV_per_atom": 3.08}, "structure": {"cell": {"a": 11.361, "b": 3.987, "c": 11.076}, "sites": [["Bi", "4c", 0.0132, 0.25, 0.1742], ["Bi", "4c", 0.3393, 0.25, 0.9672], ["S", "4c", 0.0491, 0.25, 0.6286], ["S", "4c", 0.2141, 0.25, 0.3067], ["S", "4c", 0.3784, 0.25, 0.5573]], "relaxed_in": "r²SCAN+rVV10", "starting_structure": "a measured one from the Crystallography Open Database"}, "notes_on_the_results": {"notes": ["Formation energy by the RPA: −0.43 ± 0.03 eV per atom, from rhombohedral Bi (space group R-3m) and orthorhombic S₈ (space group Fddd), whose energies were found beforehand. That form of S is over our size limit for this set-up of the RPA, so its energy is taken as that of rhombohedral S₆ (space group R-3), less the 40 meV per atom by which r²SCAN+rVV10 puts that above it. Solid Bi and S are as r²SCAN+rVV10 relaxed them.", "r²SCAN+rVV10 itself gives a formation energy of −0.454 eV per atom.", "Cohesive energy by the RPA: 3.08 ± 0.06 eV per atom, from free atoms, without zero-point motion. For comparison, it gives 2.52 for rhombohedral Bi and 2.73 for orthorhombic S₈, in eV per atom.", "r²SCAN+rVV10 itself gives a cohesive energy of 3.32 eV per atom. On the same structure as the RPA, exact exchange alone gives 0.7 eV per atom. All of these leave out spin–orbit coupling, which lowers a free atom of Bi, whose shell is open. That alone would make a measured cohesive energy lower, by up to about 0.38 eV per atom."], "on_the_method": {"uncertainty_of_the_calculation": {"formation energy": "0.03 eV per atom", "cohesive energy": "0.06 eV per atom"}}}, "run_times": {"this_calculation": ["Choice of k-meshes: 2 s on 4 vCPUs (AMD EPYC).", "VASP, r²SCAN ground state, 4 runs (20 atoms): from 30 s (3 k-points) to 9.7 min (432 k-points) on 16 vCPUs, summing to 13 min.", "VASP, RPA@r²SCAN total energy with its ground state (20 atoms, 3 k-points, 400 eV cutoff, all bands, 267 eV response cutoff): 3.9 h on 32 vCPUs (AMD EPYC).", "VASP, EXX@r²SCAN energy with its ground state, 2 runs (20 atoms, 3 k-points): 61 s to 2.1 min each on 16 vCPUs (AMD EPYC).", "VASP, RPA@r²SCAN total energy at reduced cutoffs with its ground state, 3 runs (20 atoms, 320 eV cutoff, bands to 220 eV, 150 eV response cutoff): from 20 min (3 k-points) to 9.2 h (16 k-points) on 32 vCPUs (AMD EPYC), summing to 10 h.", "Together these used 466 vCPU-hours."]}}